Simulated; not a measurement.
{"formula": "La3V2N6", "space_group": "I4/mmm", "property": "orbital make-up of the electronic states", "method": {"name": "r²SCAN, with Löwdin's projections of the states", "program": "our DFT code", "known_error": "In our tests on 61 crystals, our DFT code and VASP agreed within 0.05 eV on a centre and 1 point on a share nine times in ten, but another choice of orbitals often changes a share by 10 to 60% of itself, and typically moves a centre by 0.1 eV, or by 0.3 for an early metal's d and 0.7 for a metal's p."}, "notes": ["Our DFT code projects the states on free atoms' orbitals, made orthogonal by Löwdin's method, and our own script averages over energy, so counts and shares are approximate.", "A shell's centre is the mean energy of the middle 80% of its filled states, over all its element's atoms, and its marks are the means around their 10% and 90% points. Its count includes its share of the bonds, so a formally empty shell has one too.", "What a shell has below the lowest energy that is counted, as in the 2s bands of N, O and F, is left out, so its count can be short.", "Energies are from the Fermi level, and states are counted down to −12 eV. A shell may have gaps between its marks, so its centre is a mean and needn't be a level. Weight in a distant band can pull a mark far out, and the centre too.", "Densities of states are of both spins, and are converged to about 5%, except beside narrow peaks and in dips. Those at the Fermi level are averaged over about 0.1 eV, so beside a steep edge they take in its tail.", "The rest of the states lies in shells that aren't named, such as most elements' outer s, or in no orbital, as between the atoms. Most metals' empty p shells aren't projected on, so their neighbours' counts and shares take in part of that weight.", "The d shell of La is wide enough to take in part of the neighbours' states, so its weight in the filled states and at the Fermi level can be too high.", "The f shell of La is empty in the free atom, so its count is mixed in from other states, and its weight in the filled states and at the Fermi level depends much on the projection."], "values": {"filled_shells": {"La 5d": {"electrons_per_atom": 1.4, "centre_eV": -3.81, "lower_mark_eV": -5.3, "upper_mark_eV": -1.7}, "La 4f": {"electrons_per_atom": 0.2, "centre_eV": -2.82, "lower_mark_eV": -4.8, "upper_mark_eV": -1.0}, "V 3d": {"electrons_per_atom": 3.1, "centre_eV": -4.22, "lower_mark_eV": -5.4, "upper_mark_eV": -1.6}, "N 2p": {"electrons_per_atom": 4.0, "centre_eV": -3.76, "lower_mark_eV": -5.3, "upper_mark_eV": -1.9}}, "states_at_the_fermi_level_per_eV_per_atom": 0.25, "mean_states_per_eV_per_atom_in_ranges_from_the_fermi_level": {"−1.5 to 0 eV": 0.12, "−0.3 to 0 eV": 0.14, "0 to 0.3 eV": 0.34, "0 to 1.5 eV": 0.71}, "shares_at_the_fermi_level_percent": {"V 3d": 54, "La 5d": 22, "N 2p": 14, "La 4f": 6, "the rest": 4}, "states_at_the_fermi_level_per_eV_per_atom_of_its_element": {"La 5d": 0.2, "La 4f": 0.054, "V 3d": 0.75, "N 2p": 0.065}}, "structure": {"cell": {"a": 3.898, "c": 20.02}, "sites": [["La", "2a", 0, 0, 0], ["La", "4e", 0, 0, 0.1773], ["V", "4e", 0, 0, 0.3964], ["N", "4e", 0, 0, 0.3071], ["N", "8g", 0, 0.5, 0.0872]], "relaxed_in": "r²SCAN", "starting_structure": "a measured one from the Crystallography Open Database"}, "ground_state": {"method": "r²SCAN", "program": "our DFT code", "energy_above_hull_meV_per_atom": 0, "magnetic_order": "none"}, "notes_on_the_results": {"notes": ["Within 1.5 eV of the Fermi level the density of states, per eV and atom and averaged over about 0.1 eV, is highest (1.04) at +1.20 eV. Within 1.5 eV of the Fermi level it is lowest (0.075) at −0.65 eV."]}, "run_times": {"this_property": ["Our DFT code, r²SCAN single point with density of states (11 atoms, 9×9×9 k-mesh, 17×17×17 k-mesh for the density of states): 36 s on 16 vCPUs (AMD EPYC)."]}}